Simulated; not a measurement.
{"formula": "RbLiHfS3", "space_group": "Cmcm", "property": "point defect", "of": {"defect": "N on S's site", "site": ["S", "8f", 0, 0.3837, 0.5433]}, "method": {"name": "HSE06 supercell at one k-point, with the atoms held where r²SCAN left them after a search in PBEsol, and corrected for its size", "program": "VASP 6.6.1, with our DFT code for the band gap and the permittivities, and pydefect 0.10.1 for the correction"}, "notes": ["Only the nearest neighbours are listed, so longer bonds may be left out.", "The remaining notes are on the crystal's structure and ground state.", "The gap in r²SCAN is typically 20 to 30% too narrow, by our tests."], "caution": "Some of these results are doubtful; see the notes after them.", "structure": {"cell": {"a": 3.789, "b": 14.504, "c": 9.967}, "sites": [["Rb", "4c", 0, 0.2624, 0.25], ["Li", "4c", 0, 0.5432, 0.25], ["Hf", "4a", 0, 0, 0], ["S", "4c", 0, 0.9517, 0.25], ["S", "8f", 0, 0.3837, 0.5433]], "relaxed_in": "r²SCAN", "starting_structure": "a calculated one, made by putting other elements into a structure from the Materials Project or the Crystallography Open Database and relaxing it with the learned potential PET-OMat"}, "values": {"host_band_gap_eV": 2.51, "stable_charges": [2, 1, -1], "transition_levels": [{"charges": "+2/+1", "above_valence_band_eV": 0.42, "below_conduction_band_eV": 2.09}, {"charges": "+1/-1", "above_valence_band_eV": 0.92, "below_conduction_band_eV": 1.59}]}, "ground_state": {"method": "r²SCAN", "program": "our DFT code", "energy_above_hull_meV_per_atom": 6, "magnetic_order": "none"}, "notes_on_the_results": {"notes": ["Charges from +3 to −1 were calculated, in a supercell of 60 atoms whose images lie 10.0 Å apart. There, at one mean-value k-point, away from Γ, VASP relaxed 16 defect structures with PBEsol, and then, with r²SCAN, the best at each charge that the defect held. A relaxation stops, often at its first step in the second functional, once it is predicted to gain under 4 meV more in the first or 8 meV in the second, and that gain is counted. One that runs out of steps may have up to 50 meV left. The size correction (after Kumagai and Oba) uses a static permittivity of 7 to 42 by axis. Of two sites it is on the one that is lowest at a charge of −1, by 0.36 eV in PBEsol. Its other charges were started only there, and on another site its levels may differ.", "VASP then ran HSE06 on four of the defect's structures and on the perfect cell, with the atoms held. Those are the states that were stable in r²SCAN or might become so, and the hybrid hasn't tested any other charge. The valence-band top is the perfect cell's highest level, moved by r²SCAN's step from its k-point to the true top, and the gap of 2.5 eV is HSE06's by our DFT code. These values leave out spin–orbit coupling, which narrows the ground state's gap by 0.02 eV.", "As the Fermi level rises through the gap, the defect's charge goes from +2 to +1, then −1. (+2/+1) lies 0.42 eV above the valence-band top and 2.09 eV below the conduction-band bottom. (+1/−1) lies 0.92 eV above the valence-band top and 1.59 eV below the conduction-band bottom. It takes more than one electron at once (negative U), and there the charge 0 lies 0.76 eV higher.", "Counting from the valence-band top, the study from r²SCAN's energies, in the same gap, has (+2/+1) at 0.46 eV; (+1/−1) at 0.80 eV.", "At a charge of −1, it has 2 Hf at 1.98 Å and 1 Li at 2.01 Å, where S had 1 Li at 2.32 Å and 2 Hf at 2.57 Å, and lies 0.6 Å off the site. At a charge of +1, it has 1 S at 1.81 Å, 2 Hf at 2.10 Å and 1 Li at 2.13 Å, where S had 1 Li at 2.32 Å and 2 Hf at 2.57 Å, and lies 1.6 Å off the site. At a charge of +2, with one unpaired electron and 56% of the atoms' spin on one N, it has 1 S at 1.71 Å, 2 Hf at 2.20 Å and 1 Li at 2.33 Å, where S had 1 Li at 2.32 Å and 2 Hf at 2.57 Å, and lies 1.7 Å off the site.", "At a charge of +2, HSE06 leaves a force of 0.7 eV/Å, net of any in the perfect cell, on an atom, so that state might gain up to some tenths of an eV by relaxing.", "HSE06 often makes so wide a gap too narrow, by a few tenths of an eV or, in the widest, by over 2 eV, so levels may lie further from one edge or both than is given, and one just inside the true gap may be missed.", "Another form of this crystal is 2 meV per atom lower, so this one may be unstable to a distortion that this supercell can't hold."], "on_the_method": {"known_error": "Only two deep acceptors' levels were checked, which were 0.06 and 0.13 eV deeper than measured."}}, "run_times": {"this_property": ["Our DFT code, r²SCAN single point (12 atoms, 48 k-points): 9 s on 4 vCPUs (AMD EPYC).", "Our DFT code, HSE06 single point with band energies (12 atoms, 48 k-points, bands at 3 k-points): 77 s on 16 vCPUs (AMD EPYC).", "Our DFT code, r²SCAN single point with band energies (12 atoms, 80 k-points, bands at 4 k-points): 11 s on 4 vCPUs (AMD EPYC).", "Our DFT code, r²SCAN DFPT Γ-point phonons, permittivity and Born charges with their ground state (12 atoms, 81 k-points, 375-point k-mesh for the density and further k-points of its own for the field's response): 87 s on 16 vCPUs (AMD EPYC).", "pydefect, finite-size charge corrections, 29 runs: 2 to 3 s each on 4 vCPUs (Intel Xeon), summing to 62 s.", "Its runs, timed or not, include those on the perfect crystal, and the semilocal search for the defect's structures."]}}